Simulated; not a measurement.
{"formula": "KBaUS4", "space_group": "I4mm", "property": "Bader charges", "method": {"name": "r²SCAN+rVV10, with Bader's analysis of the density", "program": "our DFT code", "known_error": "In our tests on over 100 crystals, our DFT code's and VASP's mean charges of an element differed by 0.01 e in the median, and by about 0.3 e at most, in perchlorates, where our DFT code's match a calculation with all the electrons."}, "notes": ["A Bader charge is not an oxidation state: in a salt it's usually smaller, and in an alloy it also counts how the atoms share the space.", "Our own script averages the atoms' charges, and gives any maximum of the density on a bond between two like atoms of a non-metal or metalloid to those atoms.", "The values leave out spin–orbit coupling.", "The remaining notes are on the crystal's structure and ground state.", "A partly filled 5f shell has several states in r²SCAN, and a calculation can end in one that is up to 0.1 eV per atom above the lowest, with another gap and another ranking of the magnetic orders.", "The ground state's moments on uranium are the spins alone, without the orbital moments that spin–orbit coupling brings. The real moments on uranium, and their order, may be quite different, or they may vanish.", "r²SCAN puts the filled 5f levels of uranium too high and the empty ones too low, so the real gap may be much wider than r²SCAN's.", "With spin–orbit coupling a gap in r²SCAN+rVV10 is usually too narrow, so it needn't be nearer the real one than the gap without.", "r²SCAN+rVV10 can choose the wrong magnetic order, or give one to a crystal that really has none."], "values": {"mean_charges_e": {"K": 0.85, "Ba": 1.55, "U": 2.14, "S": -1.13}, "mean_basin_volumes_Å3": {"K": 22.7, "Ba": 29.6, "U": 17.7, "S": 34.9}}, "structure": {"cell": {"a": 5.174, "c": 15.697}, "sites": [["K", "2a", 0, 0, 0], ["Ba", "2a", 0, 0, 0.2833], ["U", "2a", 0, 0, 0.6393], ["S", "2a", 0, 0, 0.479], ["S", "2a", 0, 0, 0.8029], ["S", "4b", 0, 0.5, 0.1466]], "relaxed_in": "r²SCAN+rVV10", "starting_structure": "a calculated one from the Alexandria database"}, "ground_state": {"method": "r²SCAN+rVV10", "program": "our DFT code", "energy_above_hull_meV_per_atom": 38, "magnetic_order": "antiferromagnetic"}, "run_times": {"this_property": ["Our DFT code, r²SCAN+rVV10 single point with Bader charges (14 atoms, 200 k-points, spin-polarised): 60 s on 16 vCPUs (Intel Xeon)."]}}